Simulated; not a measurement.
{"material": "amorphous Ta₀.₈Zn₀.₂O₂.₂ on GaN", "family": "amorphous insulators on GaN and silicon carbide", "design": {"channel": "GaN", "host": "Ta", "guest": "Zn", "share": 0.2, "nitrogen": 0}, "what": "one periodic stack of amorphous Ta₀.₈Zn₀.₂O₂.₂ and GaN(0001), with two interfaces", "formula": "Ga120Ta28Zn7H18N120O86", "method": "Quenched from the melt with the learned potential PET-MAD, and partly relaxed in r²SCAN with the channel's inner planes held. The barriers use this stack's line-up, HSE06 edges for the channel, and dielectric-dependent PBE0 edges for the vibrating glass. The channel is two mirrored halves, whose backs are capped with hydrogen and face each other across a gap.", "check_against_measurements": {"summary": "Barriers for holes were compared with 18 photoemission values from three groups, mostly of simple oxides on GaN. A change of insulator within one group's values was 0.63 eV off, against 1.03 eV for predicting no change, but among the metal oxides alone it was hardly better than predicting no change. Barriers for electrons failed the same check (1.6 eV off, no better than no change), and oxynitrides, the interface's own dipole and the other properties are unchecked.", "properties": {"barrier for holes": {"bar": "missed, with an error in a change of 0.63 eV, where 0.5 was allowed and predicting no change gives 1.03", "least_change_taken_as_resolved": "0.65 eV"}}, "failed": {"barrier for electrons": "an error in a change of 1.63 eV, against a bar of 0.50 and 1.60 for predicting no change"}}, "known_limit": "Against 12 measured cases on GaN and SiC, ten of this method's conduction edges were within about 0.8 eV, as often high as low. MgO's was about 3 eV too low, and that of an oxide of Al and Ti 1.5 eV too high. So a change in the barrier for electrons between insulators was no better than predicting none.", "caveats": ["By our own rule, a cell is partly crystallised if its cations' strongest Bragg peak is over half a perfect crystal's. Glassy ones have 0.15 to 0.4 of it, and some lie between.", "The hybrid's gaps of these glasses can miss those of real films by about 2 eV either way. Silica's is 9.9 eV against a measured 8.9 (Afanas'ev and Stesmans, 2000), and MgO's barriers on GaN are 2.3 eV for holes and 0.1 for electrons, against a measured 1.2 and 2.8 (Supardan and colleagues, 2019)."], "against_photoemission": "This very pair wasn't compared. In the check's Ta₂O₅ on GaN, the insulator's conduction edge over the channel's valence edge is 0.78 eV above one group's measured value, and the barrier for holes is 0.44 eV above one group's measured value. This design may miss by another amount.", "quench_ps": 13.8, "partly_crystallised": false, "strongest_bragg_peak_of_the_cations": 0.268, "barriers_ev": {"electrons": 1.695, "holes": 0.807}, "r2scan_gap_at_one_k_point_ev": 2.399, "largest_force_left_ev_angstrom": 0.055, "structure_from_learned_potential": {"lattice_angstrom": [[9.567, 5.524, 0.0], [-9.567, 5.524, 0.0], [0.0, 0.0, 47.051]], "sites_fractional": [["Ga", 0.0045, 0.4978, 0.596], ["Ga", 0.171, 0.8296, 0.5982], ["Ga", 0.0045, 0.0018, 0.5973], ["Ga", 0.1695, 0.331, 0.5964], ["Ga", 0.3327, 0.6641, 0.5946], ["Ga", 0.3305, 0.166, 0.5967], ["Ga", 0.5003, 0.5034, 0.597], ["Ga", 0.6672, 0.8336, 0.596], ["Ga", 0.5012, 0.0017, 0.5959], ["Ga", 0.6654, 0.3348, 0.5959], ["Ga", 0.8337, 0.6633, 0.5938], ["Ga", 0.8311, 0.168, 0.5951], ["N", 0.1672, 0.6657, 0.5822], ["N", 0.332, 0.9986, 0.5835], ["N", 0.167, 0.1653, 0.5816], ["N", 0.3337, 0.4985, 0.5822], ["N", 0.4999, 0.8343, 0.5827], ["N", 0.4985, 0.3356, 0.5834], ["N", 0.6675, 0.6671, 0.5824], ["N", 0.8348, 0.0002, 0.5838], ["N", 0.6639, 0.1679, 0.5814], ["N", 0.8366, 0.4957, 0.5823], ["N", 0.0039, 0.8324, 0.5843], ["N", 0.0025, 0.3315, 0.583], ["Ga", 0.1666, 0.667, 0.541], ["Ga", 0.3329, 0.9998, 0.5417], ["Ga", 0.1669, 0.1666, 0.541], ["Ga", 0.3333, 0.4992, 0.541], ["Ga", 0.5, 0.8338, 0.5411], ["Ga", 0.4994, 0.3336, 0.5416], ["Ga", 0.666, 0.6663, 0.5409], ["Ga", 0.834, 1.0, 0.5416], ["Ga", 0.666, 0.1669, 0.5407], ["Ga", 0.8338, 0.4985, 0.5409], ["Ga", 0.0016, 0.834, 0.5418], ["Ga", 0.0009, 0.3333, 0.5413], ["N", 0.0, 0.5, 0.5275], ["N", 0.1667, 0.8333, 0.5275], ["N", 0.0, 0.0, 0.5275], ["N", 0.1667, 0.3333, 0.5275], ["N", 0.3333, 0.6667, 0.5275], ["N", 0.3333, 0.1667, 0.5275], ["N", 0.5, 0.5, 0.5275], ["N", 0.6667, 0.8333, 0.5275], ["N", 0.5, 0.0, 0.5275], ["N", 0.6667, 0.3333, 0.5275], ["N", 0.8333, 0.6667, 0.5275], ["N", 0.8333, 0.1667, 0.5275], ["Ga", 0.0, 0.5, 0.4859], ["Ga", 0.1667, 0.8333, 0.4859], ["Ga", 0.0, 0.0, 0.4859], ["Ga", 0.1667, 0.3333, 0.4859], ["Ga", 0.3333, 0.6667, 0.4859], ["Ga", 0.3333, 0.1667, 0.4859], ["Ga", 0.5, 0.5, 0.4859], ["Ga", 0.6667, 0.8333, 0.4859], ["Ga", 0.5, 0.0, 0.4859], ["Ga", 0.6667, 0.3333, 0.4859], ["Ga", 0.8333, 0.6667, 0.4859], ["Ga", 0.8333, 0.1667, 0.4859], ["N", 0.1667, 0.6667, 0.4723], ["N", 0.3333, 1.0, 0.4723], ["N", 0.1667, 0.1667, 0.4723], ["N", 0.3333, 0.5, 0.4723], ["N", 0.5, 0.8333, 0.4723], ["N", 0.5, 0.3333, 0.4723], ["N", 0.6667, 0.6667, 0.4723], ["N", 0.8333, 1.0, 0.4723], ["N", 0.6667, 0.1667, 0.4723], ["N", 0.8333, 0.5, 0.4723], ["N", 0.0, 0.8333, 0.4723], ["N", 1.0, 0.3333, 0.4723], ["Ga", 0.1667, 0.6667, 0.4307], ["Ga", 0.3333, 1.0, 0.4307], ["Ga", 0.1667, 0.1667, 0.4307], ["Ga", 0.3333, 0.5, 0.4307], ["Ga", 0.5, 0.8333, 0.4307], ["Ga", 0.5, 0.3333, 0.4307], ["Ga", 0.6667, 0.6667, 0.4307], ["Ga", 0.8333, 1.0, 0.4307], ["Ga", 0.6667, 0.1667, 0.4307], ["Ga", 0.8333, 0.5, 0.4307], ["Ga", 0.0, 0.8333, 0.4307], ["Ga", 1.0, 0.3333, 0.4307], ["N", 0.0, 0.5, 0.4171], ["N", 0.1667, 0.8333, 0.4171], ["N", 0.0, 0.0, 0.4171], ["N", 0.1667, 0.3333, 0.4171], ["N", 0.3333, 0.6667, 0.4171], ["N", 0.3333, 0.1667, 0.4171], ["N", 0.5, 0.5, 0.4171], ["N", 0.6667, 0.8333, 0.4171], ["N", 0.5, 0.0, 0.4171], ["N", 0.6667, 0.3333, 0.4171], ["N", 0.8333, 0.6667, 0.4171], ["N", 0.8333, 0.1667, 0.4171], ["Ga", 0.0, 0.5, 0.3755], ["Ga", 0.1667, 0.8333, 0.3755], ["Ga", 0.0, 0.0, 0.3755], ["Ga", 0.1667, 0.3333, 0.3755], ["Ga", 0.3333, 0.6667, 0.3755], ["Ga", 0.3333, 0.1667, 0.3755], ["Ga", 0.5, 0.5, 0.3755], ["Ga", 0.6667, 0.8333, 0.3755], ["Ga", 0.5, 0.0, 0.3755], ["Ga", 0.6667, 0.3333, 0.3755], ["Ga", 0.8333, 0.6667, 0.3755], ["Ga", 0.8333, 0.1667, 0.3755], ["N", 0.1667, 0.6667, 0.3619], ["N", 0.3333, 1.0, 0.3619], ["N", 0.1667, 0.1667, 0.3619], ["N", 0.3333, 0.5, 0.3619], ["N", 0.5, 0.8333, 0.3619], ["N", 0.5, 0.3333, 0.3619], ["N", 0.6667, 0.6667, 0.3619], ["N", 0.8333, 1.0, 0.3619], ["N", 0.6667, 0.1667, 0.3619], ["N", 0.8333, 0.5, 0.3619], ["N", 0.0, 0.8333, 0.3619], ["N", 1.0, 0.3333, 0.3619], ["H", 0.3333, 1.0, 0.3402], ["H", 0.1667, 0.1667, 0.3402], ["H", 0.3333, 0.5, 0.3402], ["H", 0.5, 0.8333, 0.3402], ["H", 0.6667, 0.6667, 0.3402], ["H", 0.6667, 0.1667, 0.3402], ["H", 0.8333, 0.5, 0.3402], ["H", 0.0, 0.8333, 0.3402], ["H", 1.0, 0.3333, 0.3402], ["Ga", 0.0028, 0.5013, 0.0012], ["Ga", 0.1643, 0.8333, 0.9996], ["Ga", 0.002, 0.0022, 0.0017], ["Ga", 0.1706, 0.3342, 0.9995], ["Ga", 0.3318, 0.668, 0.0011], ["Ga", 0.3327, 0.1657, 0.0006], ["Ga", 0.4977, 0.4969, 0.0003], ["Ga", 0.6727, 0.8343, 0.9993], ["Ga", 0.497, 0.9962, 0.9999], ["Ga", 0.6608, 0.3241, 0.0025], ["Ga", 0.832, 0.6607, 0.998], ["Ga", 0.8361, 0.1693, 0.0009], ["N", 0.1664, 0.6699, 0.0148], ["N", 0.3317, 0.9982, 0.0139], ["N", 0.1686, 0.1685, 0.0146], ["N", 0.3347, 0.5028, 0.0137], ["N", 0.5052, 0.8334, 0.0129], ["N", 0.4974, 0.3314, 0.0148], ["N", 0.6679, 0.6644, 0.0123], ["N", 0.8351, 0.0023, 0.0137], ["N", 0.6655, 0.1598, 0.0142], ["N", 0.8297, 0.4949, 0.0132], ["N", 0.9946, 0.8286, 0.0129], ["N", 0.0043, 0.3348, 0.0135], ["Ga", 0.1669, 0.6677, 0.0556], ["Ga", 0.333, 0.9997, 0.0552], ["Ga", 0.1675, 0.1675, 0.0555], ["Ga", 0.3335, 0.5003, 0.0551], ["Ga", 0.5012, 0.8337, 0.0548], ["Ga", 0.4991, 0.333, 0.0557], ["Ga", 0.6672, 0.6663, 0.0545], ["Ga", 0.8334, 0.0003, 0.0552], ["Ga", 0.6663, 0.1652, 0.0555], ["Ga", 0.833, 0.4999, 0.055], ["Ga", 0.9993, 0.832, 0.0548], ["Ga", 0.0013, 0.3338, 0.0551], ["N", 0.0, 0.5, 0.0688], ["N", 0.1667, 0.8333, 0.0688], ["N", 0.0, 0.0, 0.0688], ["N", 0.1667, 0.3333, 0.0688], ["N", 0.3333, 0.6667, 0.0688], ["N", 0.3333, 0.1667, 0.0688], ["N", 0.5, 0.5, 0.0688], ["N", 0.6667, 0.8333, 0.0688], ["N", 0.5, 0.0, 0.0688], ["N", 0.6667, 0.3333, 0.0688], ["N", 0.8333, 0.6667, 0.0688], ["N", 0.8333, 0.1667, 0.0688], ["Ga", 0.0, 0.5, 0.1104], ["Ga", 0.1667, 0.8333, 0.1104], ["Ga", 0.0, 0.0, 0.1104], ["Ga", 0.1667, 0.3333, 0.1104], ["Ga", 0.3333, 0.6667, 0.1104], ["Ga", 0.3333, 0.1667, 0.1104], ["Ga", 0.5, 0.5, 0.1104], ["Ga", 0.6667, 0.8333, 0.1104], ["Ga", 0.5, 0.0, 0.1104], ["Ga", 0.6667, 0.3333, 0.1104], ["Ga", 0.8333, 0.6667, 0.1104], ["Ga", 0.8333, 0.1667, 0.1104], ["N", 0.1667, 0.6667, 0.124], ["N", 0.3333, 1.0, 0.124], ["N", 0.1667, 0.1667, 0.124], ["N", 0.3333, 0.5, 0.124], ["N", 0.5, 0.8333, 0.124], ["N", 0.5, 0.3333, 0.124], ["N", 0.6667, 0.6667, 0.124], ["N", 0.8333, 1.0, 0.124], ["N", 0.6667, 0.1667, 0.124], ["N", 0.8333, 0.5, 0.124], ["N", 0.0, 0.8333, 0.124], ["N", 1.0, 0.3333, 0.124], ["Ga", 0.1667, 0.6667, 0.1656], ["Ga", 0.3333, 1.0, 0.1656], ["Ga", 0.1667, 0.1667, 0.1656], ["Ga", 0.3333, 0.5, 0.1656], ["Ga", 0.5, 0.8333, 0.1656], ["Ga", 0.5, 0.3333, 0.1656], ["Ga", 0.6667, 0.6667, 0.1656], ["Ga", 0.8333, 1.0, 0.1656], ["Ga", 0.6667, 0.1667, 0.1656], ["Ga", 0.8333, 0.5, 0.1656], ["Ga", 0.0, 0.8333, 0.1656], ["Ga", 1.0, 0.3333, 0.1656], ["N", 0.0, 0.5, 0.1792], ["N", 0.1667, 0.8333, 0.1792], ["N", 0.0, 0.0, 0.1792], ["N", 0.1667, 0.3333, 0.1792], ["N", 0.3333, 0.6667, 0.1792], ["N", 0.3333, 0.1667, 0.1792], ["N", 0.5, 0.5, 0.1792], ["N", 0.6667, 0.8333, 0.1792], ["N", 0.5, 0.0, 0.1792], ["N", 0.6667, 0.3333, 0.1792], ["N", 0.8333, 0.6667, 0.1792], ["N", 0.8333, 0.1667, 0.1792], ["Ga", 0.0, 0.5, 0.2208], ["Ga", 0.1667, 0.8333, 0.2208], ["Ga", 0.0, 0.0, 0.2208], ["Ga", 0.1667, 0.3333, 0.2208], ["Ga", 0.3333, 0.6667, 0.2208], ["Ga", 0.3333, 0.1667, 0.2208], ["Ga", 0.5, 0.5, 0.2208], ["Ga", 0.6667, 0.8333, 0.2208], ["Ga", 0.5, 0.0, 0.2208], ["Ga", 0.6667, 0.3333, 0.2208], ["Ga", 0.8333, 0.6667, 0.2208], ["Ga", 0.8333, 0.1667, 0.2208], ["N", 0.1667, 0.6667, 0.2344], ["N", 0.3333, 1.0, 0.2344], ["N", 0.1667, 0.1667, 0.2344], ["N", 0.3333, 0.5, 0.2344], ["N", 0.5, 0.8333, 0.2344], ["N", 0.5, 0.3333, 0.2344], ["N", 0.6667, 0.6667, 0.2344], ["N", 0.8333, 1.0, 0.2344], ["N", 0.6667, 0.1667, 0.2344], ["N", 0.8333, 0.5, 0.2344], ["N", 0.0, 0.8333, 0.2344], ["N", 1.0, 0.3333, 0.2344], ["H", 0.3333, 1.0, 0.2561], ["H", 0.1667, 0.1667, 0.2561], ["H", 0.3333, 0.5, 0.2561], ["H", 0.5, 0.8333, 0.2561], ["H", 0.6667, 0.6667, 0.2561], ["H", 0.6667, 0.1667, 0.2561], ["H", 0.8333, 0.5, 0.2561], ["H", 0.0, 0.8333, 0.2561], ["H", 1.0, 0.3333, 0.2561], ["Zn", 0.4553, 0.3353, 0.6571], ["O", 0.9092, 0.8485, 0.7356], ["O", 0.6153, 0.1296, 0.8385], ["O", 0.3219, 0.1618, 0.636], ["Zn", 0.3255, 0.0035, 0.6546], ["O", 0.0393, 0.8835, 0.7844], ["O", 0.0316, 0.6568, 0.8351], ["O", 0.3269, 0.1613, 0.9609], ["O", 0.555, 0.9725, 0.7955], ["O", 0.8268, 0.6336, 0.9565], ["O", 0.4966, 0.4724, 0.9613], ["Ta", 0.1653, 0.6454, 0.6616], ["O", 0.3208, 0.7018, 0.7916], ["O", 0.3203, 0.9999, 0.9188], ["Ta", 0.1443, 0.0077, 0.9364], ["O", 0.0163, 0.5378, 0.9635], ["Ta", 0.997, 0.8376, 0.7015], ["O", 0.7962, 0.1882, 0.6322], ["Ta", 0.4597, 0.7234, 0.7182], ["O", 0.084, 0.2521, 0.8615], ["O", 0.4726, 0.5686, 0.6915], ["O", 0.8263, 0.4059, 0.9255], ["O", 0.695, 0.4198, 0.8326], ["Ta", 0.0934, 0.5683, 0.7398], ["O", 0.2055, 0.1777, 0.9164], ["Ta", 0.0834, 0.4152, 0.8698], ["O", 0.8161, 0.7079, 0.686], ["O", 0.5535, 0.8627, 0.7453], ["O", 0.1364, 0.1466, 0.8072], ["O", 0.2122, 0.3508, 0.9613], ["Ta", 0.494, 0.6783, 0.6569], ["O", 0.4923, 0.5193, 0.637], ["Ta", 0.4561, 0.6682, 0.8837], ["O", 0.2132, 0.8166, 0.6375], ["O", 0.8942, 0.6177, 0.8938], ["Ta", 0.2204, 0.0575, 0.7856], ["O", 0.9134, 0.4124, 0.8639], ["O", 0.619, 0.4532, 0.6833], ["O", 0.2868, 0.2255, 0.6862], ["Ta", 0.6449, 0.9689, 0.8312], ["O", 0.1833, 0.3111, 0.6347], ["O", 0.5423, 0.8525, 0.8603], ["O", 0.1697, 0.4783, 0.759], ["Ta", 0.9542, 0.5972, 0.9324], ["O", 0.0166, 0.3415, 0.9083], ["O", 0.4779, 0.5153, 0.7998], ["Ta", 0.596, 0.2493, 0.8132], ["O", 0.6384, 0.151, 0.9145], ["O", 0.7345, 0.1304, 0.6865], ["O", 0.3591, 0.7227, 0.6813], ["Ta", 0.0171, 0.2117, 0.8205], ["O", 0.0321, 0.0267, 0.9634], ["Ta", 0.7949, 0.8796, 0.9247], ["O", 0.6189, 0.2825, 0.9645], ["O", 0.6896, 0.2657, 0.7808], ["Zn", 0.6532, 0.4597, 0.9445], ["O", 0.0329, 0.2557, 0.68], ["Zn", 0.3474, 0.5401, 0.7789], ["O", 0.8185, 0.0494, 0.9126], ["Ta", 0.4068, 0.8713, 0.77], ["O", 0.1417, 0.6932, 0.9175], ["O", 0.6373, 0.8111, 0.6348], ["O", 0.4697, 0.5828, 0.742], ["O", 0.206, 0.9539, 0.6942], ["Zn", 0.8017, 0.9799, 0.7049], ["O", 0.0153, 0.6106, 0.7741], ["Ta", 0.9175, 0.7215, 0.7641], ["O", 0.3305, 0.6455, 0.6342], ["O", 0.0953, 0.4174, 0.8249], ["O", 0.0303, 0.0193, 0.6357], ["O", 0.382, 0.5014, 0.9095], ["Ta", 0.3638, 0.1135, 0.7153], ["O", 0.0136, 0.6814, 0.6741], ["Ta", 0.3383, 0.3547, 0.9347], ["O", 0.8125, 0.6198, 0.6316], ["O", 0.3215, 0.7016, 0.9635], ["O", 0.2597, 0.582, 0.8722], ["O", 0.4945, 0.3156, 0.9192], ["O", 0.2854, 0.9256, 0.787], ["O", 0.8393, 0.072, 0.8376], ["O", 0.6503, 0.7461, 0.9039], ["Ta", 0.8687, 0.566, 0.8549], ["O", 0.9862, 0.001, 0.6899], ["Ta", 0.1286, 0.1689, 0.6619], ["O", 0.9274, 0.2094, 0.7885], ["Ta", 0.8071, 0.5505, 0.6665], ["O", 0.4292, 0.7977, 0.9102], ["O", 0.4758, 0.3082, 0.7303], ["Ta", 0.5652, 0.4947, 0.7208], ["O", 0.5103, 0.0296, 0.6354], ["O", 0.8491, 0.2, 0.962], ["O", 0.6478, 0.3377, 0.636], ["O", 0.4878, 0.1449, 0.6828], ["Ta", 0.637, 0.6429, 0.8194], ["Ta", 0.8371, 0.232, 0.9245], ["O", 0.4062, 0.1861, 0.8032], ["O", 0.464, 0.9901, 0.9606], ["Ta", 0.6594, 0.1844, 0.6559], ["Zn", 0.1243, 0.5988, 0.8081], ["O", 0.4205, 0.0167, 0.7383], ["O", 0.034, 0.7188, 0.7287], ["O", 0.1011, 0.5236, 0.6965], ["O", 0.9707, 0.8855, 0.9165], ["O", 0.7327, 0.5722, 0.7382], ["O", 0.6579, 0.8168, 0.8126], ["O", 0.7733, 0.6546, 0.7905], ["O", 0.8703, 0.1516, 0.7282], ["O", 0.2949, 0.7272, 0.7351], ["O", 0.7215, 0.8493, 0.961], ["O", 0.6178, 0.8263, 0.6926], ["Ta", 0.4948, 0.1541, 0.9352], ["Ta", 0.9104, 0.2923, 0.6999], ["O", 0.0491, 0.5174, 0.6352], ["O", 0.9123, 0.399, 0.7336], ["O", 0.2336, 0.1027, 0.748], ["O", 0.5181, 0.6034, 0.8542], ["Zn", 0.8174, 0.2284, 0.7609], ["Ta", 0.3149, 0.8157, 0.9358], ["O", 0.1578, 0.8554, 0.96], ["O", 0.7834, 0.6744, 0.8468], ["O", 0.8215, 0.3815, 0.6764]]}, "structure_after_r2scan": {"lattice_angstrom": [[9.567, 5.524, 0.0], [-9.567, 5.524, 0.0], [0.0, 0.0, 47.051]], "sites_fractional": [["Ga", 0.0034, 0.4974, 0.5959], ["Ga", 0.1701, 0.8291, 0.5982], ["Ga", 0.0036, 0.0008, 0.597], ["Ga", 0.1679, 0.3295, 0.5967], ["Ga", 0.3318, 0.6634, 0.5947], ["Ga", 0.3305, 0.1657, 0.5965], ["Ga", 0.4992, 0.5025, 0.597], ["Ga", 0.6657, 0.8324, 0.5959], ["Ga", 0.5005, 0.0015, 0.5958], ["Ga", 0.6662, 0.3354, 0.596], ["Ga", 0.8329, 0.6636, 0.5941], ["Ga", 0.8299, 0.1669, 0.5955], ["N", 0.1665, 0.6652, 0.5822], ["N", 0.3312, 0.9978, 0.5833], ["N", 0.1666, 0.1649, 0.5816], ["N", 0.3322, 0.4972, 0.5823], ["N", 0.4987, 0.8337, 0.5826], ["N", 0.499, 0.3355, 0.5834], ["N", 0.6664, 0.6663, 0.5823], ["N", 0.8337, 0.9995, 0.5837], ["N", 0.6638, 0.1682, 0.5815], ["N", 0.8365, 0.4967, 0.5823], ["N", 0.0034, 0.8318, 0.584], ["N", 0.0012, 0.3307, 0.5831], ["Ga", 0.1665, 0.667, 0.541], ["Ga", 0.3327, 0.9996, 0.5417], ["Ga", 0.1668, 0.1667, 0.541], ["Ga", 0.3331, 0.499, 0.5411], ["Ga", 0.4999, 0.8338, 0.5411], ["Ga", 0.4996, 0.3337, 0.5416], ["Ga", 0.6659, 0.6663, 0.541], ["Ga", 0.8338, 0.0, 0.5417], ["Ga", 0.666, 0.167, 0.5408], ["Ga", 0.8338, 0.4988, 0.5409], ["Ga", 0.0016, 0.8339, 0.5418], ["Ga", 0.0007, 0.3331, 0.5414], ["N", 0.0, 0.5, 0.5275], ["N", 0.1667, 0.8333, 0.5275], ["N", 0.0, 0.0, 0.5275], ["N", 0.1667, 0.3333, 0.5275], ["N", 0.3333, 0.6667, 0.5275], ["N", 0.3333, 0.1667, 0.5275], ["N", 0.5, 0.5, 0.5275], ["N", 0.6667, 0.8333, 0.5275], ["N", 0.5, 0.0, 0.5275], ["N", 0.6667, 0.3333, 0.5275], ["N", 0.8333, 0.6667, 0.5275], ["N", 0.8333, 0.1667, 0.5275], ["Ga", 0.0, 0.5, 0.4859], ["Ga", 0.1667, 0.8333, 0.4859], ["Ga", 0.0, 0.0, 0.4859], ["Ga", 0.1667, 0.3333, 0.4859], ["Ga", 0.3333, 0.6667, 0.4859], ["Ga", 0.3333, 0.1667, 0.4859], ["Ga", 0.5, 0.5, 0.4859], ["Ga", 0.6667, 0.8333, 0.4859], ["Ga", 0.5, 0.0, 0.4859], ["Ga", 0.6667, 0.3333, 0.4859], ["Ga", 0.8333, 0.6667, 0.4859], ["Ga", 0.8333, 0.1667, 0.4859], ["N", 0.1667, 0.6667, 0.4723], ["N", 0.3333, 1.0, 0.4723], ["N", 0.1667, 0.1667, 0.4723], ["N", 0.3333, 0.5, 0.4723], ["N", 0.5, 0.8333, 0.4723], ["N", 0.5, 0.3333, 0.4723], ["N", 0.6667, 0.6667, 0.4723], ["N", 0.8333, 1.0, 0.4723], ["N", 0.6667, 0.1667, 0.4723], ["N", 0.8333, 0.5, 0.4723], ["N", 0.0, 0.8333, 0.4723], ["N", 1.0, 0.3333, 0.4723], ["Ga", 0.1667, 0.6667, 0.4307], ["Ga", 0.3333, 1.0, 0.4307], ["Ga", 0.1667, 0.1667, 0.4307], ["Ga", 0.3333, 0.5, 0.4307], ["Ga", 0.5, 0.8333, 0.4307], ["Ga", 0.5, 0.3333, 0.4307], ["Ga", 0.6667, 0.6667, 0.4307], ["Ga", 0.8333, 1.0, 0.4307], ["Ga", 0.6667, 0.1667, 0.4307], ["Ga", 0.8333, 0.5, 0.4307], ["Ga", 0.0, 0.8333, 0.4307], ["Ga", 1.0, 0.3333, 0.4307], ["N", 0.0, 0.5, 0.4171], ["N", 0.1667, 0.8333, 0.4171], ["N", 0.0, 0.0, 0.4171], ["N", 0.1667, 0.3333, 0.4171], ["N", 0.3333, 0.6667, 0.4171], ["N", 0.3333, 0.1667, 0.4171], ["N", 0.5, 0.5, 0.4171], ["N", 0.6667, 0.8333, 0.4171], ["N", 0.5, 0.0, 0.4171], ["N", 0.6667, 0.3333, 0.4171], ["N", 0.8333, 0.6667, 0.4171], ["N", 0.8333, 0.1667, 0.4171], ["Ga", 0.0, 0.5, 0.3755], ["Ga", 0.1667, 0.8333, 0.3755], ["Ga", 0.0, 0.0, 0.3755], ["Ga", 0.1667, 0.3333, 0.3755], ["Ga", 0.3333, 0.6667, 0.3755], ["Ga", 0.3333, 0.1667, 0.3755], ["Ga", 0.5, 0.5, 0.3755], ["Ga", 0.6667, 0.8333, 0.3755], ["Ga", 0.5, 0.0, 0.3755], ["Ga", 0.6667, 0.3333, 0.3755], ["Ga", 0.8333, 0.6667, 0.3755], ["Ga", 0.8333, 0.1667, 0.3755], ["N", 0.1667, 0.6667, 0.3619], ["N", 0.3333, 1.0, 0.3619], ["N", 0.1667, 0.1667, 0.3619], ["N", 0.3333, 0.5, 0.3619], ["N", 0.5, 0.8333, 0.3619], ["N", 0.5, 0.3333, 0.3619], ["N", 0.6667, 0.6667, 0.3619], ["N", 0.8333, 1.0, 0.3619], ["N", 0.6667, 0.1667, 0.3619], ["N", 0.8333, 0.5, 0.3619], ["N", 0.0, 0.8333, 0.3619], ["N", 1.0, 0.3333, 0.3619], ["H", 0.3333, 1.0, 0.3402], ["H", 0.1667, 0.1667, 0.3402], ["H", 0.3333, 0.5, 0.3402], ["H", 0.5, 0.8333, 0.3402], ["H", 0.6667, 0.6667, 0.3402], ["H", 0.6667, 0.1667, 0.3402], ["H", 0.8333, 0.5, 0.3402], ["H", 0.0, 0.8333, 0.3402], ["H", 1.0, 0.3333, 0.3402], ["Ga", 0.0024, 0.5033, 0.0009], ["Ga", 0.1641, 0.8351, 0.9994], ["Ga", 0.0021, 0.0043, 0.0016], ["Ga", 0.1708, 0.3363, 0.9996], ["Ga", 0.3316, 0.6702, 0.0008], ["Ga", 0.3325, 0.1675, 0.0004], ["Ga", 0.4982, 0.4989, 0.0002], ["Ga", 0.6726, 0.8362, 0.999], ["Ga", 0.4968, 0.9982, 0.9996], ["Ga", 0.6605, 0.3264, 0.0022], ["Ga", 0.832, 0.6633, 0.9979], ["Ga", 0.8359, 0.1715, 0.0006], ["N", 0.1664, 0.6718, 0.0147], ["N", 0.3318, 1.0, 0.0138], ["N", 0.1688, 0.1705, 0.0146], ["N", 0.3353, 0.5053, 0.0136], ["N", 0.5052, 0.8356, 0.0127], ["N", 0.4972, 0.3331, 0.0148], ["N", 0.6681, 0.6667, 0.0123], ["N", 0.8352, 0.0044, 0.0136], ["N", 0.6653, 0.1619, 0.014], ["N", 0.8296, 0.497, 0.0131], ["N", 0.995, 0.8309, 0.0128], ["N", 0.0045, 0.337, 0.0134], ["Ga", 0.1668, 0.6679, 0.0555], ["Ga", 0.333, 0.9999, 0.055], ["Ga", 0.1675, 0.1678, 0.0554], ["Ga", 0.3336, 0.5007, 0.055], ["Ga", 0.5012, 0.834, 0.0546], ["Ga", 0.499, 0.3331, 0.0556], ["Ga", 0.6672, 0.6666, 0.0544], ["Ga", 0.8334, 0.0006, 0.0551], ["Ga", 0.6662, 0.1653, 0.0554], ["Ga", 0.8329, 0.5002, 0.0549], ["Ga", 0.9992, 0.8323, 0.0547], ["Ga", 0.0013, 0.3341, 0.055], ["N", 0.0, 0.5, 0.0688], ["N", 0.1667, 0.8333, 0.0688], ["N", 0.0, 0.0, 0.0688], ["N", 0.1667, 0.3333, 0.0688], ["N", 0.3333, 0.6667, 0.0688], ["N", 0.3333, 0.1667, 0.0688], ["N", 0.5, 0.5, 0.0688], ["N", 0.6667, 0.8333, 0.0688], ["N", 0.5, 0.0, 0.0688], ["N", 0.6667, 0.3333, 0.0688], ["N", 0.8333, 0.6667, 0.0688], ["N", 0.8333, 0.1667, 0.0688], ["Ga", 0.0, 0.5, 0.1104], ["Ga", 0.1667, 0.8333, 0.1104], ["Ga", 0.0, 0.0, 0.1104], ["Ga", 0.1667, 0.3333, 0.1104], ["Ga", 0.3333, 0.6667, 0.1104], ["Ga", 0.3333, 0.1667, 0.1104], ["Ga", 0.5, 0.5, 0.1104], ["Ga", 0.6667, 0.8333, 0.1104], ["Ga", 0.5, 0.0, 0.1104], ["Ga", 0.6667, 0.3333, 0.1104], ["Ga", 0.8333, 0.6667, 0.1104], ["Ga", 0.8333, 0.1667, 0.1104], ["N", 0.1667, 0.6667, 0.124], ["N", 0.3333, 1.0, 0.124], ["N", 0.1667, 0.1667, 0.124], ["N", 0.3333, 0.5, 0.124], ["N", 0.5, 0.8333, 0.124], ["N", 0.5, 0.3333, 0.124], ["N", 0.6667, 0.6667, 0.124], ["N", 0.8333, 1.0, 0.124], ["N", 0.6667, 0.1667, 0.124], ["N", 0.8333, 0.5, 0.124], ["N", 0.0, 0.8333, 0.124], ["N", 1.0, 0.3333, 0.124], ["Ga", 0.1667, 0.6667, 0.1656], ["Ga", 0.3333, 1.0, 0.1656], ["Ga", 0.1667, 0.1667, 0.1656], ["Ga", 0.3333, 0.5, 0.1656], ["Ga", 0.5, 0.8333, 0.1656], ["Ga", 0.5, 0.3333, 0.1656], ["Ga", 0.6667, 0.6667, 0.1656], ["Ga", 0.8333, 1.0, 0.1656], ["Ga", 0.6667, 0.1667, 0.1656], ["Ga", 0.8333, 0.5, 0.1656], ["Ga", 0.0, 0.8333, 0.1656], ["Ga", 1.0, 0.3333, 0.1656], ["N", 0.0, 0.5, 0.1792], ["N", 0.1667, 0.8333, 0.1792], ["N", 0.0, 0.0, 0.1792], ["N", 0.1667, 0.3333, 0.1792], ["N", 0.3333, 0.6667, 0.1792], ["N", 0.3333, 0.1667, 0.1792], ["N", 0.5, 0.5, 0.1792], ["N", 0.6667, 0.8333, 0.1792], ["N", 0.5, 0.0, 0.1792], ["N", 0.6667, 0.3333, 0.1792], ["N", 0.8333, 0.6667, 0.1792], ["N", 0.8333, 0.1667, 0.1792], ["Ga", 0.0, 0.5, 0.2208], ["Ga", 0.1667, 0.8333, 0.2208], ["Ga", 0.0, 0.0, 0.2208], ["Ga", 0.1667, 0.3333, 0.2208], ["Ga", 0.3333, 0.6667, 0.2208], ["Ga", 0.3333, 0.1667, 0.2208], ["Ga", 0.5, 0.5, 0.2208], ["Ga", 0.6667, 0.8333, 0.2208], ["Ga", 0.5, 0.0, 0.2208], ["Ga", 0.6667, 0.3333, 0.2208], ["Ga", 0.8333, 0.6667, 0.2208], ["Ga", 0.8333, 0.1667, 0.2208], ["N", 0.1667, 0.6667, 0.2344], ["N", 0.3333, 1.0, 0.2344], ["N", 0.1667, 0.1667, 0.2344], ["N", 0.3333, 0.5, 0.2344], ["N", 0.5, 0.8333, 0.2344], ["N", 0.5, 0.3333, 0.2344], ["N", 0.6667, 0.6667, 0.2344], ["N", 0.8333, 1.0, 0.2344], ["N", 0.6667, 0.1667, 0.2344], ["N", 0.8333, 0.5, 0.2344], ["N", 0.0, 0.8333, 0.2344], ["N", 1.0, 0.3333, 0.2344], ["H", 0.3333, 1.0, 0.2561], ["H", 0.1667, 0.1667, 0.2561], ["H", 0.3333, 0.5, 0.2561], ["H", 0.5, 0.8333, 0.2561], ["H", 0.6667, 0.6667, 0.2561], ["H", 0.6667, 0.1667, 0.2561], ["H", 0.8333, 0.5, 0.2561], ["H", 0.0, 0.8333, 0.2561], ["H", 1.0, 0.3333, 0.2561], ["Zn", 0.442, 0.3341, 0.6582], ["O", 0.9065, 0.8407, 0.7363], ["O", 0.6108, 0.1216, 0.8377], ["O", 0.3235, 0.1618, 0.6357], ["Zn", 0.3231, 0.002, 0.6544], ["O", 0.0347, 0.8743, 0.7854], ["O", 0.0251, 0.6474, 0.8358], ["O", 0.3258, 0.1634, 0.9608], ["O", 0.5549, 0.9684, 0.794], ["O", 0.8265, 0.638, 0.9567], ["O", 0.4984, 0.4747, 0.9613], ["Ta", 0.1588, 0.6416, 0.6617], ["O", 0.3194, 0.6974, 0.7916], ["O", 0.3191, 0.0029, 0.9189], ["Ta", 0.1438, 0.0113, 0.9361], ["O", 0.0171, 0.5436, 0.9635], ["Ta", 0.9891, 0.8287, 0.7019], ["O", 0.7927, 0.1805, 0.6328], ["Ta", 0.4548, 0.7166, 0.7181], ["O", 0.0662, 0.2429, 0.8616], ["O", 0.4691, 0.5646, 0.6913], ["O", 0.8251, 0.4094, 0.9263], ["O", 0.6847, 0.413, 0.8333], ["Ta", 0.0884, 0.5618, 0.7403], ["O", 0.2042, 0.1812, 0.9163], ["Ta", 0.0762, 0.4115, 0.8693], ["O", 0.8062, 0.6942, 0.6874], ["O", 0.5511, 0.8583, 0.7442], ["O", 0.1273, 0.1431, 0.806], ["O", 0.2124, 0.354, 0.9615], ["Ta", 0.4892, 0.6759, 0.6568], ["O", 0.4877, 0.5163, 0.6368], ["Ta", 0.4522, 0.668, 0.8832], ["O", 0.2088, 0.8137, 0.6377], ["O", 0.8872, 0.6136, 0.8939], ["Ta", 0.2129, 0.0492, 0.7859], ["O", 0.9027, 0.4027, 0.8643], ["O", 0.6114, 0.4455, 0.6827], ["O", 0.2769, 0.2181, 0.6861], ["Ta", 0.6392, 0.9604, 0.8299], ["O", 0.1752, 0.3054, 0.6351], ["O", 0.5325, 0.8445, 0.8589], ["O", 0.1675, 0.4723, 0.7589], ["Ta", 0.9546, 0.6025, 0.9324], ["O", 0.0186, 0.3468, 0.9088], ["O", 0.4701, 0.5004, 0.7999], ["Ta", 0.5858, 0.2419, 0.8137], ["O", 0.6383, 0.156, 0.9142], ["O", 0.7305, 0.1277, 0.6867], ["O", 0.3505, 0.7145, 0.6814], ["Ta", 0.009, 0.2063, 0.82], ["O", 0.0311, 0.0288, 0.9633], ["Ta", 0.7934, 0.8814, 0.9245], ["O", 0.6166, 0.2852, 0.9644], ["O", 0.6761, 0.259, 0.7809], ["Zn", 0.6544, 0.463, 0.9434], ["O", 0.0245, 0.2479, 0.6803], ["Zn", 0.3431, 0.531, 0.779], ["O", 0.8191, 0.0531, 0.9131], ["Ta", 0.4031, 0.8642, 0.7694], ["O", 0.1401, 0.6971, 0.917], ["O", 0.6308, 0.8072, 0.6343], ["O", 0.4682, 0.5783, 0.742], ["O", 0.1989, 0.9481, 0.6948], ["Zn", 0.7921, 0.9785, 0.7034], ["O", 0.0129, 0.6046, 0.7748], ["Ta", 0.913, 0.7124, 0.7647], ["O", 0.3251, 0.6427, 0.6341], ["O", 0.0924, 0.4137, 0.8249], ["O", 0.027, 0.0139, 0.6354], ["O", 0.3819, 0.5047, 0.9101], ["Ta", 0.3584, 0.1068, 0.7152], ["O", 0.0074, 0.676, 0.6741], ["Ta", 0.3384, 0.3578, 0.9348], ["O", 0.812, 0.6266, 0.6319], ["O", 0.3198, 0.7049, 0.9633], ["O", 0.2557, 0.5774, 0.8719], ["O", 0.4931, 0.3179, 0.9189], ["O", 0.2827, 0.9198, 0.7855], ["O", 0.8325, 0.0575, 0.8365], ["O", 0.6476, 0.751, 0.9035], ["Ta", 0.8611, 0.5597, 0.8551], ["O", 0.9744, 0.9898, 0.6895], ["Ta", 0.1186, 0.1617, 0.6621], ["O", 0.9158, 0.2077, 0.7889], ["Ta", 0.7993, 0.5422, 0.6657], ["O", 0.4252, 0.7986, 0.9097], ["O", 0.4692, 0.3026, 0.7296], ["Ta", 0.5634, 0.4899, 0.7206], ["O", 0.5079, 0.0295, 0.6351], ["O", 0.8477, 0.205, 0.9619], ["O", 0.6599, 0.3437, 0.636], ["O", 0.483, 0.1407, 0.6825], ["Ta", 0.629, 0.631, 0.8195], ["Ta", 0.8378, 0.2364, 0.9243], ["O", 0.394, 0.1739, 0.805], ["O", 0.4644, 0.9931, 0.9603], ["Ta", 0.6573, 0.1827, 0.6561], ["Zn", 0.1241, 0.5963, 0.8086], ["O", 0.4172, 0.0105, 0.7373], ["O", 0.0298, 0.7107, 0.729], ["O", 0.0932, 0.5152, 0.6968], ["O", 0.9702, 0.8864, 0.9167], ["O", 0.7287, 0.5611, 0.7388], ["O", 0.6441, 0.8013, 0.8119], ["O", 0.768, 0.6464, 0.7907], ["O", 0.8628, 0.1462, 0.7285], ["O", 0.2913, 0.721, 0.7351], ["O", 0.7201, 0.8509, 0.9608], ["O", 0.6097, 0.8211, 0.6913], ["Ta", 0.4951, 0.1576, 0.935], ["Ta", 0.9069, 0.2904, 0.7008], ["O", 0.042, 0.5146, 0.6352], ["O", 0.9071, 0.3941, 0.7347], ["O", 0.2298, 0.095, 0.7484], ["O", 0.5132, 0.5974, 0.8545], ["Zn", 0.8033, 0.2202, 0.761], ["Ta", 0.3136, 0.8188, 0.9355], ["O", 0.1573, 0.8579, 0.9599], ["O", 0.7787, 0.6698, 0.8468], ["O", 0.8162, 0.3765, 0.6774]]}, "definitions": "The barrier for holes is the channel's valence edge less the insulator's, and that for electrons is the insulator's conduction edge less the channel's. By our own rule, the glass's valence edge passes over one filled level for every 20 anions, which in oxides usually puts it 0.2 to 0.7 eV under the highest, and with nitrogen can put it further. Its conduction edge passes over up to as many empty levels that are spread over fewer than ten atoms.", "run_times": ["r²SCAN and HSE06 on the channel's crystal (4 atoms): 11 s on 16 vCPUs (Intel Xeon).", "melt, quench and vibrations of the glass with PET-MAD, 6 runs (96 atoms): 1,755 to 1,874 s each on 4 vCPUs (AMD EPYC).", "r²SCAN relaxation of the glass in the DFT code, 6 runs (96 atoms): 202 to 1,377 s each on 16 vCPUs (Intel Xeon).", "levels of the glass in the DFT code, once with HSE06 and twice with dielectric-dependent PBE0, 6 runs (96 atoms): 264 to 570 s each on 16 vCPUs (Intel Xeon).", "melt and quench of the insulator on the channel with PET-MAD, 10 runs (289 atoms): 1,245 to 1,993 s each on 16 vCPUs (AMD EPYC).", "r²SCAN relaxation of the stack in the DFT code, 10 runs (379 atoms): 379 to 1,254 s each on 16 vCPUs (Intel Xeon)."]}